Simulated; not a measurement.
{"formula": "NaIn2F7", "space_group": "Cmmm", "property": "relaxed structure and formation energy", "method": {"name": "r²SCAN", "program": "dft", "known_error": "On oxides and halides in our tests, it missed measured formation enthalpies by 0.07 eV per atom and volumes by 1% on average. Its competing phases and elements may have used any of our builds. Put on one zero, their energies agreed within 0.13 meV per atom in nine of ten, but about one magnetic run in fifty ended in another state."}, "notes": ["A learned potential took the relaxation's first steps, and DFT finished it. No distortion of lower symmetry was looked for, except any that an order of spins or orbitals brings, so the crystal may be unstable against one.", "The hull is built from a list of measured and predicted phases of these elements, in the same method. Most of those were relaxed by a learned potential and then loosely by DFT, which in a few left the potential's cell as it was.", "A label such as F1 counts that element's sites, in the structure's order.", "The formation energy is relative to bcc Na, tetragonal In and F₂ molecules.", "Our list of phases has no other structure of this formula, so none was compared.", "The gap of a halide in r²SCAN is typically 25 to 35% too narrow, by our tests."], "structure": {"cell": {"a": 6.686, "b": 10.628, "c": 4.113}, "sites": [["Na", "2a", 0, 0, 0], ["In", "4j", 0, 0.3044, 0.5], ["F", "2c", 0.5, 0, 0.5], ["F", "4i", 0, 0.2868, 0], ["F", "8q", 0.1886, 0.1394, 0.5]], "relaxed_in": "r²SCAN", "before_relaxation": {"source": "a calculated one from the Alexandria database", "space_group": "Cmmm", "cell": {"a": 6.777, "b": 10.81, "c": 4.173}, "sites": [["Na", "2a", 0, 0, 0], ["In", "4j", 0, 0.3044, 0.5], ["F", "2c", 0.5, 0, 0.5], ["F", "4i", 0, 0.2874, 0], ["F", "8q", 0.1886, 0.1393, 0.5]]}}, "values": {"formation_energy_eV_per_atom": -2.81, "energy_above_hull_meV_per_atom": 51, "cohesive_energy_eV_per_atom": 4.01, "band_gap_eV": 4.69, "gap_is_direct": false, "least_direct_gap_eV": 4.72, "density_g_per_cm3": 4.38, "volume_Å3_per_atom": 14.61, "magnetic_order": "none", "dimensions_of_bonding": 3, "is_polar": false, "nearest_neighbours_Å": {"In–F": 2.07, "Na–F": 2.83}, "neighbours": {"Na": "10 F (8 at 2.83 and 2 at 3.05 Å)", "In": "7 F at 2.07 to 2.17 Å [InF₇ pentagonal bipyramid]", "F1": "2 In at 2.08 Å (180° apart)", "F2": "2 In at 2.07 Å (170° apart) and 1 Na at 3.05 Å", "F3": "2 In at 2.16 and 2.17 Å (110° apart) and 2 Na at 2.83 Å"}, "shortest_distances_of_other_pairs_Å": {"In–In": 3.54, "Na–In": 3.83}, "lowest_mixture_of_other_formulas": [{"formula": "NaInF4", "space_group": "P2_1", "share_of_atoms": 0.6, "formation_energy_eV_per_atom": -2.9, "structure_is_from": "our own calculations"}, {"formula": "InF3", "space_group": "R-3c", "share_of_atoms": 0.4, "formation_energy_eV_per_atom": -2.804, "structure_is_from": "the Materials Project"}], "energy_above_that_mixture_meV_per_atom": 51}, "notes_on_the_results": {"notes": ["Through its 10 F, Na shares faces with 2 Na and 4 In, and corners with 8 In. Through its 7 F, In shares faces with 2 Na, edges with 2 In, and corners with 4 Na and 3 In.", "The relaxed crystal is itself among the listed phases, one from Alexandria.", "No moments survive from a start with parallel spins.", "The band gap is indirect, from a point near k = (0, 0.67, 0.5) to Γ. The least direct gap lies at Γ. Here k is in the reciprocal axes of the conventional cell."]}, "run_times": {"relaxation_and_ground_state": ["The learned potential PET-MAD, first guess at the structure, which DFT may not use (10 atoms): 13 s on 4 vCPUs (Intel Xeon).", "r²SCAN single point (10 atoms, 72 k-points, spin-polarised): 13 s on 4 vCPUs (Intel Xeon).", "r²SCAN relaxation (10 atoms, 72 k-points, 6 steps): 18 s on 4 vCPUs (Intel Xeon).", "r²SCAN relaxation (10 atoms, 288 k-points, 2 steps): 6 s on 16 vCPUs (Intel Xeon).", "r²SCAN single point with band energies, 2 runs (10 atoms, 72 k-points): 9 s (bands at 15 k-points) and 15 s (bands at 89 k-points) on 4 vCPUs (Intel Xeon).", "Together these used 6.1 vCPU-minutes."]}}